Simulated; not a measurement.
{"film": "amorphous In–Ga–Zn oxide (In:Ga:Zn = 1:3:2)", "defect": "an oxygen vacancy", "method": "Plane-wave PAW DFT in VASP 6.6.1, with the potentials In_d, Ga_d_GW, Zn, O and H, at 450 eV, in a periodic amorphous cell of about 72 metal atoms, made self-consistent at the one k-point (¼, ¼, ¼). Each run begins with a rough one in PBEsol, which in a charged cell gives a BRMIX warning, as it starts from neutral atoms. Every run is a single point at a structure that r²SCAN relaxed in our DFT code, in a cell that a learned potential had quenched. A defect's structure is a minimum from a search about one site. It needn't be the lowest there, nor its charge the stable one. The cell has one defect for about 100 O, and a uniform background cancels any charge. Its O are matched to the perfect film's by the least movement, which also names any vacant site, and a distance from the defect is from the nearest of that site and its H. r²SCAN and LAK are meta-GGAs, and HSE06 is a screened hybrid. A shift is a core electron's binding energy, as XPS sees it, less its element's mean in the perfect cell. An initial-state shift has no hole, and is that of the depth of r²SCAN's 1s level, for the metals too. A shift with the hole comes from the cost in total energy of taking an electron from one atom's O 1s, In 3d, Ga 2p or Zn 2p shell and out of the cell, while the valence electrons relax, without spin, and the atoms and the other core electrons are held. That cost less the 1s level's depth is set against its mean over eight O, or two atoms of that metal, drawn at random from the perfect cell, and the difference is added to the initial-state shift. A defect's cell is aligned with the perfect one on the levels of the half of the atoms that lie furthest from the defect. The atoms described are any hydroxyl's O, the nearest metal to any H on metal and, where electrons are trapped, the nearby metal or pair of metals whose spheres gain most s electrons in r²SCAN. Beside an H, those must also match the metals that hold the electrons in our DFT code. If that leaves no O or no metal, the most changed one is added, which is that within 4 Å whose 1s level the defect moves most, up or down. In, Ga and Zn count as bonded to O within 2.65, 2.35 and 2.5 Å, and to H within 2.45, 2.2 and 2.25, and H to O within 1.3.", "film's_making": "The film is modelled by 8 cubic, periodic and stoichiometric cells of 168 atoms, with no surface and no hydrogen of their own. A learned potential cooled each from a melt, at 10 K/ps from 1,900 to 700 K, at no pressure. r²SCAN relaxed the cells to zero pressure, though a cube keeps a shear stress of about 1 GPa, and aged them: it put a vacancy (neutral, and +2) or a proton at each O, or a hydride beside each metal atom, relaxed, undid that and relaxed again, and kept any form that was over 0.04 eV lower with no O–O or metal–metal bond. A wider search can still find lower ones. A sputtered or ALD film isn't made so, and its structure may differ.", "known_errors": "An initial-state shift can have the wrong sign beside a defect: in our first 450 or so defects, r²SCAN's hole added 0.4 to 1.0 eV at a hydroxyl, and took 0.3 to 1.0 eV from a metal with trapped electrons, 0.2 ± 0.1 from a hydride's metal and 0.1 ± 0.2 from an O beside a vacancy. Beside a charged defect that was alone, with no free carriers, the shifts would be roughly 0.2 eV higher for each positive charge and lower for each negative one, which can be 100% of them, and that isn't added. The few drawn atoms leave the zero of the shifts with a hole unsure by about 0.04 eV, or 8% of a shift of 0.5 eV. In five defects' cells, a cutoff of 600 eV or four k-points moved r²SCAN's shifts by at most 0.01 eV, or 2% of their mean size. Between gases, such shifts were within about 5% of those of PySCF with all electrons, though each metal had only two or three gases. No larger cell was tried, and no second code has repeated a film.", "lab_check": "Against hydroxyls' measured O 1s shifts in eight crystalline hydroxides and oxyhydroxides, r²SCAN's were 14% (0.16 eV) off on average, mostly too small, which passes our bar of 25%. LAK's and HSE06's were 12% off. In amorphous InGaZnO₄, ZnGa₂O₄ and ZnAl₂O₄, seven separations of O 1s from a metal's line, less the same in that metal's own oxide, were 92% (0.23 eV) off in r²SCAN, which misses that bar, though the sources themselves scatter by 0.1 to 0.3 eV. The shifts of metal–metal bonds in GaSe and InSe had the right sign and were 33% too small, but are too few for a test. No shift at a vacancy or a hydride was checked.", "series": "XPS shifts: oxygen vacancies in amorphous In–Ga–Zn oxide (In:Ga:Zn = 1:3:2)", "cell": {"name": "cell 1, site 145", "atoms_with_no_defect": "In12 Ga36 Zn24 O96", "side_Å": 12.82, "film's_density_g/cm³": 5.48}, "charge": "+2", "metals_about_the_vacant_site_in_the_perfect_film": "Ga3", "atoms_within_4_Å_of_the_defect_or_described_below,_by_their_numbers_in_this_cell,_xyz_in_Å": "the vacant site: 0.00 0.00 0.00; O 134: 1.75 -0.62 -0.04; Ga 19: 1.20 1.27 -0.75; O 90: -0.98 0.22 1.63; Ga 43: 0.74 -0.70 1.62; O 80: -0.10 1.08 -2.01; Ga 40: -2.40 -0.17 0.42; O 105: 0.90 2.45 0.66; Zn 52: 1.05 -2.11 -1.40; O 102: -2.28 -1.01 -1.26; Zn 58: 0.10 1.98 2.32; O 155: -2.68 1.49 -0.43; O 129: -0.59 -3.02 -0.70; O 78: 0.60 -2.50 1.88; O 86: 1.18 0.44 2.93; O 132: -2.33 -1.92 1.48; Zn 66: -1.86 1.98 -2.06; O 79: 2.70 1.85 -1.56; O 136: 1.14 -1.53 -3.21; Ga 17: -0.98 -3.38 1.27; Ga 39: 3.64 -1.35 0.54; In 11: 0.40 0.40 -3.93; In 0: -1.90 -0.77 3.43", "atoms": [{"line": "O 1s of atom 90", "is": "the most changed O within 4 Å", "neighbours_(and_how_many_O_each_metal_has)": "Ga at 1.90 Å (5 O), Ga at 1.94 Å (4 O), Zn at 2.18 Å (4 O), In at 2.25 Å (5 O)", "from_the_defect_Å": 1.91, "in_the_perfect_film": "Ga at 1.91 Å (5 O), Zn at 1.94 Å (4 O), In at 2.02 Å (5 O)", "moved_from_there_Å": 1.0, "initial-state_shift_in_r²SCAN_eV": 0.92, "of_which_the_change_from_the_perfect_film_eV": 1.7, "shift_with_the_hole_eV": {"r²SCAN": 0.76, "LAK": 0.76, "HSE06": 0.81}}, {"line": "Ga 2p of atom 39", "is": "the most changed metal within 4 Å", "neighbours": "O at 1.79, 1.81, 1.87 and 2.11 Å; nearest metal Ga at 3.13 Å", "from_the_defect_Å": 3.92, "in_the_perfect_film": "O at 1.80, 1.82, 1.83 and 1.84 Å; nearest metal Ga at 3.04 Å", "moved_from_there_Å": 0.38, "initial-state_shift_in_r²SCAN_eV": 0.79, "of_which_the_change_from_the_perfect_film_eV": 1.0, "shift_with_the_hole_eV": {"r²SCAN": 0.69, "LAK": 0.71, "HSE06": 0.76}}], "other_atoms_within_4_Å": {"columns": "the atom (and its neighbours), its distance from the defect in Å, its initial-state shift in r²SCAN, and the change in that from the perfect film, in eV", "rows": ["O 134 (Ga3Zn, was Ga2Zn) 1.85 1.76 1.60", "Ga 19 (4 O) 1.90 0.57 0.66", "Ga 43 (4 O) 1.91 0.64 0.75", "O 80 (InGaZn) 2.28 0.22 0.50", "Ga 40 (5 O) 2.44 0.36 0.60", "O 105 (Ga2Zn) 2.69 0.42 0.51", "Zn 52 (4 O) 2.74 0.72 0.65", "O 102 (Ga3) 2.80 0.15 0.48", "Zn 58 (4 O) 3.05 0.12 0.81", "O 155 (Ga2Zn) 3.10 -0.39 0.19", "O 129 (Ga3Zn) 3.16 0.43 0.25", "O 78 (InGa2) 3.18 0.55 0.41", "O 86 (GaZn2) 3.19 -0.30 0.13", "O 132 (In2Ga2) 3.36 0.70 0.28", "Zn 66 (4 O) 3.40 -0.24 0.12", "O 79 (InGa2) 3.63 0.06 0.14", "O 136 (InZn3) 3.73 0.12 0.09", "Ga 17 (5 O) 3.74 0.60 0.21", "In 11 (5 O) 3.97 0.07 0.19", "In 0 (5 O) 4.00 0.89 0.77"]}, "initial-state_shifts_in_r²SCAN_of_the_cell's_95_O": {"mean_change_from_the_perfect_film_of_the_12_within_4_Å_eV": 0.52, "greatest_eV": {"here": 1.76, "at_the_same_sites_in_the_perfect_film": 0.79}, "number_over_+0.8_eV": {"here": 3, "at_the_same_sites_in_the_perfect_film": 0}}, "rough_addition_to_the_shifts_beside_the_defect_if_it_were_alone,_with_no_background_or_free_carriers,_as_a_point_charge_in_the_film's_calculated_static_permittivity_eV": 0.46, "mean_seconds_for_one_hole_on_16_vCPUs,_with_the_last_two_starting_from_r²SCAN's_orbitals": {"the start in PBEsol": 306, "r²SCAN": 478, "LAK": 448, "HSE06": 3368}, "run_times": ["r²SCAN ground state, with core levels and field gradients, in VASP, 2 runs (167 to 168 atoms): 764 to 870 s each on 16 vCPUs (AMD EPYC).", "single points with a core hole in r²SCAN, then LAK, then HSE06, in VASP, 2 runs (167 atoms): 4,166 to 5,040 s each on 16 vCPUs (AMD EPYC).", "LAK ground state, with core levels and field gradients, in VASP (167 atoms): 656 s on 16 vCPUs (AMD EPYC).", "HSE06 ground state, with core levels and field gradients, in VASP (167 atoms): 2,669 s on 16 vCPUs (Intel Xeon)."]}